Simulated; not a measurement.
{"fragment": "CH3OH", "formula": "CH4O", "face": "C54-TiSi₂(131)", "about": "Part of a network of reactions for the thermal atomic layer deposition of TiSi2 on itself. The slab was cut from the crystal at rev-vdW-DF2's lattice (a = 4.805, b = 8.267, c = 8.541 Å), and is 7.5 Å thick, with its lowest 50% of atoms held and Si and Ti outermost. In rev-vdW-DF2 its surface energy is 10% above that of the lowest face that was tried, (111), at chemical potentials midway between those of the film's equilibria with its two neighbouring solids. In rev-vdW-DF2's tests of this slab with Cl, CO and an adatom, a finer k-mesh than the energies' moved an energy of adsorption by up to 0.01 eV (0.8%), a wider cell (where the site was the same) by 0.008 eV (0.5%), and more held layers by 0.01 eV (0.7%), where the percentages are of those energies' mean size. By rev-vdW-DF2's static energies this ending would take up more Si even at the film's Si-poor limit, so a lone fragment here binds to a face that would probably be partly covered. The film is taken to be this form of the crystal, though it may grow in another, or be amorphous.", "method": "Plane-wave PAW DFT. rev-vdW-DF2 made the structures and vibrations, from starts that learned potentials proposed, and r²SCAN+rVV10, optB88-vdW and RPBE are single points on those structures. optB88-vdW is close kin to rev-vdW-DF2, so their agreement shows little, and RPBE has no dispersion, so it binds large fragments too weakly. A star marks what is adsorbed. Each fragment is alone in its cell on a clean face, where a film that grows is crowded and rough. Energies are electronic, with no zero-point energy unless they say so. The slab is Ti24Si48, with its lowest 36 atoms held, in a cell of 1.11 nm² by 25 Å, with a dipole correction. Its k-mesh is 2×2 shifted for structures and 3×3 shifted for energies, which are extrapolated from a Gaussian smearing of 0.2 eV. Each energy had a search for lower electronic states. rev-vdW-DF2's also tested for a magnet, and the other methods have spin only where it found one. Free molecules and solids were relaxed in rev-vdW-DF2 too, in cells and meshes of their own, and each method has one cutoff for them and the slab. Atoms count as bonded within 1.22 times the sum of their covalent radii plus 0.1 Å, and hollows of different stacking aren't told apart. Wavenumbers are with the slab held still, so by the reduced mass the stretch of a bond to one of its atoms is too low, by up to about half where that atom is much the lighter.", "search": "The learned potential PET-MAD relaxed 40 starts, which were made by docking it at random sites. It then tried 16 changes to the lowest. Another learned potential relaxed 96 more starts. DFT relaxed 5 of the proposed structures.", "known_errors": ["Against 9 binding energies of H, O and small molecules on Ru, Rh and Ir, derived from measurements, the mean absolute error was 0.33 eV (29% of the mean size) in rev-vdW-DF2, 0.49 (43%) in r²SCAN+rVV10, 0.33 (29%) in optB88-vdW and 0.29 (25%) in RPBE. In rev-vdW-DF2, all of them were too strong. RPBE's error is mostly that of NH₃ and two alkanes, which it binds too weakly or not at all. In rev-vdW-DF2, 7 differences between them of over 0.2 eV (0.61 on average) were 25% off, and 100% had the right sign. So rev-vdW-DF2 missed our pass mark (0.2 eV and 25%, with differences under 50% off and 85% right in sign). Trends between faces are barely tested. No measured case had a halogen, a precursor or a large ligand, or was on Mo or a compound.", "A random 75 early fragments were searched again, about three times as hard and from another seed. In rev-vdW-DF2 that found a state over 0.1 eV lower (3% of a mean formation energy) in 6 of them, by at most 0.8 eV. The larger ones among them had had about 50 to 65 starts on PET-MAD, where later ones have 112."], "adsorption_energy_eV": {"reaction": "CH3OH(g) → CH3OH*", "rev-vdW-DF2": -1.32, "r²SCAN+rVV10": -1.44, "optB88-vdW": -1.36, "RPBE": -0.77, "range": "0.67 eV, 55% of their mean size (0.12 eV without RPBE)", "signs": "agree"}, "formation_energy_eV": {"reaction": "CH4(g) + H2O(g) → CH3OH* + H2(g)", "rev-vdW-DF2": -0.15, "r²SCAN+rVV10": -0.16, "optB88-vdW": -0.21, "RPBE": 0.51, "range": "0.72 eV, 280% of their mean size (0.06 eV without RPBE)", "signs": "differ, but only by RPBE's"}, "desorption": {"about": "Whole, by detailed balance with an ideal gas, assuming that every collision sticks with no barrier, on 15 sites a nm². It may react sooner. The adsorbate's atoms vibrate harmonically on a rigid slab, with imaginary modes and those under 50 cm⁻¹ raised to that, which understates the entropy of what is loosely bound.", "°C": [200, 300, 400], "rev-vdW-DF2_zero_point_change_on_adsorbing_eV": 0.05, "free_energy_of_adsorption_at_10_Pa_eV": {"rev-vdW-DF2": [-0.14, 0.1, 0.33], "r²SCAN+rVV10": [-0.25, -0.02, 0.21], "optB88-vdW": [-0.17, 0.06, 0.29], "RPBE": [0.42, 0.65, 0.88]}, "log10_rate_constant_per_s": {"rev-vdW-DF2": [2.7, 5.0, 6.5], "r²SCAN+rVV10": [1.5, 4.0, 5.7], "optB88-vdW": [2.3, 4.6, 6.2], "RPBE": [8.6, 9.8, 10.6], "range": [7.1, 5.8, 4.9], "range_without_RPBE": [1.2, 1.0, 0.8]}}, "in_rev-vdW-DF2": {"bonded": "O to 1 Ti", "bonds_to_the_slab_Å": {"O5–Ti(s)": [2.12]}, "own_bonds_Å": {"C1–H2": 1.1, "C1–H3": 1.1, "C1–H4": 1.1, "C1–O5": 1.45, "O5–H6": 0.98}, "bader_charge_e": -0.0, "bader_charges_e": {"C1": 0.44, "H2": 0.06, "H3": 0.04, "H4": 0.03, "O5": -1.13, "H6": 0.57}, "work_function_eV": {"clean": 4.38, "with_it": 3.67}, "d_band_centre_of_the_bonded_atoms_when_clean_eV": 0.95, "largest_move_of_a_slab_atom_Å": 0.08, "wavenumbers_cm-1": "54 65 112 142 182 290 451 961 1044 1136 1291 1420 1437 1443 2945 3029 3056 3523", "poses_and_their_eV_above_it_on_the_structures_mesh": [["O to 1 Ti", 0.0], ["O to 1 Ti", 0.02]], "structure_Å": "C1 0.00 0.00 2.99; H2 -0.98 0.42 2.74; H3 0.78 0.76 2.81; H4 0.02 -0.35 4.03; O5 0.19 -1.14 2.11; H6 1.03 -1.61 2.31; Ti(s) -0.07 -1.23 0.00"}, "run_times": ["a search for a fragment's poses with the learned potential PET-MAD (78 atoms): 232 s on 16 vCPUs (AMD EPYC).", "relaxations with a learned potential, and not DFT (78 atoms): 31 s on one shared H100.", "rev-vdW-DF2 relaxation of a slab, 6 runs (72 to 78 atoms): 31 to 150 s each on 16 vCPUs (AMD EPYC, Intel Xeon).", "rev-vdW-DF2 single point on a slab, with a search for lower electronic states, 3 runs (72 to 78 atoms): 14 to 656 s each on 16 vCPUs (AMD EPYC, Intel Xeon).", "r²SCAN+rVV10 single point on a slab, with a search for lower electronic states, 2 runs (72 to 78 atoms): 100 to 104 s each on 16 vCPUs (AMD EPYC).", "optB88-vdW single point on a slab, with a search for lower electronic states, 2 runs (72 to 78 atoms): 31 to 45 s each on 16 vCPUs (AMD EPYC).", "RPBE single point on a slab, with a search for lower electronic states, 2 runs (72 to 78 atoms): 40 to 53 s each on 16 vCPUs (Intel Xeon).", "rev-vdW-DF2 force constants of an adsorbate by finite differences in the DFT code (78 atoms): 423 s on 16 vCPUs (AMD EPYC)."]}